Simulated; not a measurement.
{"formula": "SrB2S4", "space_group": "Cc", "property": "electric field gradients and quadrupole couplings", "method": {"name": "r²SCAN", "program": "dft", "known_error": "In our tests on 74 crystals, 83 quadrupole couplings of various elements lay typically 10% from the measured ones, and within 25% four times in five, though small ones can be far off."}, "notes": ["The gradients are for atoms at rest. Vzz is the tensor's principal value of largest size. A coupling is the size of eQVzz/h, for the isotope's tabulated quadrupole moment Q (Stone, IAEA, INDC(NDS)-0833, 2021). A site's number counts its element's sites in the structure's order.", "The remaining notes are on the crystal's structure and ground state.", "The gap in r²SCAN is typically 20 to 30% too narrow, by our tests."], "caution": "Some of these results are doubtful; see the notes after them.", "structure": {"cell": {"a": 6.527, "b": 15.274, "c": 6.018, "beta": 109.6}, "sites": [["Sr", "4a", 0, 0.157, 0], ["B", "4a", 0.0759, 0.4813, 0.8921], ["B", "4a", 0.3023, 0.1357, 0.5715], ["S", "4a", 0.0993, 0.2189, 0.5142], ["S", "4a", 0.2606, 0.4921, 0.7073], ["S", "4a", 0.3189, 0.0555, 0.7965], ["S", "4a", 0.4671, 0.1373, 0.381]], "relaxed_in": "r²SCAN", "starting_structure": "a guess, made by putting other elements into another crystal's structure, and relaxing or resizing it with learned potentials"}, "values": {"sites": {"Sr": {"Vzz_1e21_V_per_m2": -3.83, "asymmetry": 0.4, "isotope": "87Sr", "quadrupole_coupling_size_MHz": 28.2, "highest_NQR_line_MHz": 4.64}, "B1": {"Vzz_1e21_V_per_m2": -0.28, "asymmetry": 0.58, "Vzz_axis": "at 28° to its shortest bond (to S)", "isotope": "11B", "quadrupole_coupling_size_MHz": 0.278, "highest_NQR_line_MHz": 0.146}, "B2": {"Vzz_1e21_V_per_m2": 2.38, "asymmetry": 0.27, "Vzz_axis": "at 89° to its shortest bond (to S)", "isotope": "11B", "quadrupole_coupling_size_MHz": 2.33, "highest_NQR_line_MHz": 1.18}, "S1": {"Vzz_1e21_V_per_m2": 7.2, "asymmetry": 0.84, "isotope": "33S", "quadrupole_coupling_size_MHz": 12.1, "highest_NQR_line_MHz": 6.72}, "S2": {"Vzz_1e21_V_per_m2": -12.6, "asymmetry": 0.8, "isotope": "33S", "quadrupole_coupling_size_MHz": 21.1, "highest_NQR_line_MHz": 11.6}, "S3": {"Vzz_1e21_V_per_m2": 11.1, "asymmetry": 0.7, "isotope": "33S", "quadrupole_coupling_size_MHz": 18.6, "highest_NQR_line_MHz": 10.0}, "S4": {"Vzz_1e21_V_per_m2": 8.99, "asymmetry": 0.82, "isotope": "33S", "quadrupole_coupling_size_MHz": 15.1, "highest_NQR_line_MHz": 8.34}}}, "ground_state": {"method": "r²SCAN", "program": "dft", "energy_above_hull_meV_per_atom": 9, "magnetic_order": "none"}, "notes_on_the_results": {"notes": ["By Löwdin's projections, B1's p orbital along the axis of Vzz holds 0.79 electrons, and the two across it 0.77 each on average; B2's p orbital along the axis of Vzz holds 0.65 electrons, and the two across it 0.85 each on average. These counts move charge from anions to cations, so they compare only between sites with like neighbours, and to about 0.03 electron. In our tests an imbalance of under 0.2 electron followed the gradient poorly.", "Where the asymmetry is near 1, Vzz's sign and axis say little.", "The remaining notes are on the crystal's structure and ground state.", "The crystal lies 9 meV per atom above another structure of this formula, a measured one (COD 4027828) in space group P2_1/c."]}, "run_times": {"this_property": ["r²SCAN single point with electric field gradients (14 atoms, 135 k-points): 23 s on 4 vCPUs (AMD EPYC).", "r²SCAN single point (14 atoms, 135 k-points): 28 s on 4 vCPUs (AMD EPYC).", "Together these used 3.4 vCPU-minutes."]}}